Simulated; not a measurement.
{"material": "amorphous SiO₂/largely crystalline HfO₂ with an oxide layer of 75% Ta and 25% Ca", "family": "dipole layers between amorphous silica and largely crystalline hafnia", "design": {"dopant": "Ca", "codopant": "Ta", "share": 75}, "added_cations_1e14_per_cm2": {"Ca": 1.81, "Ta": 5.44}, "method": "Learned potentials made this structure. NEP89 quenched the two films, and PET-MAD relaxed them, and then, with every mass set to 25 u, melted the middle of the stack at 5000 K, held it at 3200 K for 4.5 ps, cooled it to 1400 K in 9 ps and then to 100 K, and relaxed it. r²SCAN at 500 eV (PAW, Γ point, dipole correction) then relaxed it for up to 12 steps, towards 0.12 eV/Å. Atoms tagged 0 stayed where the potentials put them, and those tagged 2 moved as one body. The undoped stacks' and crystalline oxides' values were calculated beforehand in the DFT code, with the same PAW files. A threshold shift is the vacuum step of a blank, which is the same stack with a layer of HfO₂, less this stack's.", "check_against_measurements": "This method missed its check: for six elements, differences between mean shifts were 0.32 V off, where 0.25 was allowed and predicting no change gives 0.44. That supports a large change's direction, and not its size. The other quantities are unchecked. No measured shift was compared for Ca.", "limits": "There is no silicon channel, gate metal or fixed charge, and the layer was put at the interface by hand. The potentials have no explicit long-range electrostatics. PET-MAD's energies favour large dipoles more than r²SCAN's do, so it probably exaggerates differences between layers. The slab's free faces can set its gap. The melt's height is fixed by an assumed volume for each oxide, which the added thickness mostly repeats.", "note": "This is one small glass. Its step scatters from glass to glass by 0.6 to 1.2 V, depending on the layer, so only the mean of many is a prediction. A state's shares are as the DFT code divides it among the atoms, and another division would give other shares.", "zero_of_the_shifts": "The blank only adds HfO₂ to HfO₂, which should shift nothing, yet its vacuum step lies 0.26 ± 0.05 V from that of the stack with no layer, for an unknown cause. So the zero of these shifts is unsure by about that much, and those from the blank were mostly more negative than the measured ones.", "threshold_shift_of_all_cells_V": {"mean": -0.268, "standard_error": 0.07, "cells": 128, "mean_from_the_stack_with_no_layer": -0.003}, "r2SCAN": {"vacuum_step_hafnia_less_silica_eV": -1.967, "slab_gap_eV": 4.175, "highest_filled_state_shares": {"O": 0.96, "Si": 0.02, "Hf": 0.0, "Ta": 0.02, "Ca": 0.01}, "lowest_empty_state_shares": {"O": 0.43, "Si": 0.0, "Hf": 0.34, "Ta": 0.23, "Ca": 0.0}, "threshold_shift_V": 0.822, "largest_force_left_eV_per_angstrom": 2.876, "dopants": {"Ca": {"effective_coordination_number": 5.61, "oxygen_bond_angstrom": 2.376, "share_of_its_oxygens_on_Si": 0.2, "share_of_its_oxygens_on_Hf": 0.6}, "Ta": {"effective_coordination_number": 5.12, "oxygen_bond_angstrom": 1.949, "share_of_its_oxygens_on_Si": 0.34, "share_of_its_oxygens_on_Hf": 0.48}}, "Si_O_Si_bridges": 42, "oxygens_on_one_Si": 12, "O_O_bonds": 0}, "structure_from_the_learned_potentials": {"cell_angstrom": [10.5, 10.5, 30.0], "elements": "O O O O O O O O O Si O O Si Si O Si Si Si O O O O O O O Si O O O O O Si O O O O O O O O O O Si Si Si O Si O O O Si O O O Si Si O O Si Si Si O Si O Si Si O O Si O Si Si O Hf O O Hf Hf Hf O O Hf Hf O O O O Hf O O O O Hf Hf Hf Hf Hf O O O O Hf Hf O O O Hf O Hf O O O Hf Hf O O Hf O O Hf O Hf O O O Hf Hf O O O O O O Hf O O O O O O O O O O O Ta Ta O O Ta O O O O O O O Ca Ca O O O O O Ta Ta O O Ta", "tags": "0110111011010100010100100010011100100001110011011111110100010000010011112111221212211112112211111122211222221222112122222212122111112212221211111111111111111111111111111", "positions_angstrom": [[2.528, 2.356, 8.009], [2.747, 0.398, 11.528], [9.469, 1.0, 10.468], [9.384, 2.866, 5.736], [8.645, 2.854, 15.118], [9.726, 6.116, 12.224], [8.784, 3.663, 11.397], [5.701, 1.542, 8.394], [4.265, 2.167, 10.492], [2.358, 8.808, 9.536], [9.777, 0.232, 6.006], [1.755, 6.553, 12.86], [1.121, 2.605, 8.783], [8.436, 2.058, 11.234], [4.651, 5.591, 5.466], [5.046, 5.304, 8.62], [5.757, 1.38, 6.781], [10.125, 10.052, 9.914], [10.267, 6.33, 7.822], [6.972, 2.032, 10.534], [6.161, 8.542, 8.124], [0.676, 4.146, 8.626], [2.79, 7.555, 15.057], [8.3, 8.687, 6.454], [2.06, 7.514, 8.607], [2.782, 2.344, 6.39], [3.922, 9.188, 9.255], [6.246, 7.569, 5.681], [6.214, 5.723, 7.589], [9.988, 8.926, 11.095], [1.243, 10.003, 9.441], [8.636, 5.303, 11.373], [2.756, 3.814, 5.702], [6.211, 10.37, 6.307], [0.55, 3.032, 13.984], [10.495, 1.789, 7.941], [9.468, 9.701, 8.46], [2.093, 6.323, 6.297], [4.251, 1.66, 6.168], [2.343, 8.351, 11.098], [1.509, 2.318, 10.312], [6.002, 8.238, 10.788], [6.706, 8.83, 6.627], [8.045, 3.649, 6.322], [2.694, 9.486, 12.24], [2.758, 2.79, 12.522], [3.29, 5.213, 6.285], [4.737, 6.524, 12.567], [7.386, 0.621, 15.589], [4.689, 6.64, 9.43], [2.836, 1.941, 11.173], [5.624, 4.064, 9.473], [1.446, 9.333, 13.212], [7.198, 6.009, 11.765], [1.117, 7.121, 7.336], [2.18, 3.034, 13.996], [1.428, 1.684, 5.741], [7.371, 4.934, 5.494], [9.78, 4.975, 8.588], [10.224, 2.492, 15.298], [6.162, 5.963, 5.983], [6.855, 2.518, 6.346], [9.676, 9.382, 6.889], [8.59, 4.231, 7.762], [10.389, 1.69, 6.31], [5.214, 8.179, 9.376], [3.717, 4.89, 7.815], [0.492, 8.458, 6.644], [5.518, 9.564, 13.625], [9.025, 5.603, 9.843], [5.644, 2.456, 9.722], [6.144, 7.226, 12.079], [3.594, 9.109, 24.534], [3.662, 4.667, 18.9], [1.442, 0.741, 18.671], [7.385, 7.728, 19.886], [1.845, 2.708, 24.104], [1.846, 7.957, 24.101], [1.689, 6.792, 20.335], [7.097, 6.668, 24.47], [5.273, 3.493, 19.435], [3.594, 5.293, 23.003], [5.346, 7.956, 24.102], [3.659, 3.81, 16.986], [10.322, 7.734, 19.642], [4.805, 5.859, 15.33], [7.046, 5.462, 20.903], [0.099, 0.044, 23.003], [2.1, 8.769, 20.102], [7.36, 2.731, 20.501], [0.093, 3.859, 24.527], [5.344, 9.424, 22.714], [1.552, 1.783, 20.447], [5.52, 1.787, 20.444], [5.527, 6.788, 20.392], [2.298, 2.236, 17.137], [7.337, 3.754, 18.673], [0.529, 3.029, 16.622], [0.096, 6.669, 24.47], [3.597, 1.419, 24.476], [1.846, 4.173, 22.712], [6.7, 9.464, 19.248], [8.838, 0.41, 17.038], [8.848, 9.428, 22.71], [1.848, 1.446, 22.522], [8.849, 6.698, 22.516], [8.845, 2.706, 24.096], [0.096, 9.111, 24.528], [8.907, 1.422, 20.335], [7.093, 3.857, 24.523], [5.342, 1.444, 22.516], [7.097, 1.418, 24.467], [8.865, 6.334, 20.283], [3.479, 9.884, 18.945], [5.345, 6.696, 22.518], [8.654, 5.151, 18.765], [5.344, 2.707, 24.097], [8.845, 4.176, 22.709], [8.851, 1.448, 22.514], [0.095, 5.292, 23.002], [1.848, 6.695, 22.518], [7.096, 0.041, 23.001], [0.207, 0.147, 20.839], [3.596, 3.86, 24.529], [3.665, 0.684, 17.266], [7.095, 5.293, 23.001], [3.596, 0.042, 23.007], [0.168, 5.559, 20.914], [5.097, 6.1, 18.596], [7.21, 9.69, 17.332], [3.594, 5.683, 20.825], [3.598, 0.772, 20.61], [1.848, 9.421, 22.71], [8.847, 7.959, 24.098], [7.02, 0.217, 20.877], [3.595, 6.668, 24.473], [0.096, 1.418, 24.473], [5.343, 4.174, 22.707], [4.926, 8.704, 20.142], [7.096, 9.109, 24.527], [10.368, 2.728, 20.415], [5.416, 1.961, 15.788], [5.719, 0.807, 18.726], [10.243, 0.863, 15.587], [8.428, 2.09, 18.215], [5.158, 4.039, 15.666], [7.11, 1.956, 14.216], [9.978, 8.057, 14.14], [5.991, 0.574, 13.343], [0.456, 9.404, 18.922], [8.288, 1.599, 12.771], [6.496, 4.2, 16.888], [6.096, 3.575, 14.017], [2.435, 3.07, 19.157], [2.943, 4.446, 14.376], [6.518, 8.324, 13.25], [2.045, 8.967, 17.709], [1.059, 9.198, 15.443], [3.857, 7.311, 16.956], [2.621, 1.993, 15.142], [4.946, 9.09, 17.777], [10.12, 9.319, 17.213], [5.14, 9.509, 15.223], [8.974, 10.256, 19.112], [3.317, 6.289, 13.844], [5.552, 0.198, 16.621], [4.112, 9.2, 12.908], [2.292, 6.116, 18.581], [0.196, 7.745, 12.561]]}, "structure_after_r2SCAN": {"cell_angstrom": [10.5, 10.5, 30.0], "elements": "O O O O O O O O O Si O O Si Si O Si Si Si O O O O O O O Si O O O O O Si O O O O O O O O O O Si Si Si O Si O O O Si O O O Si Si O O Si Si Si O Si O Si Si O O Si O Si Si O Hf O O Hf Hf Hf O O Hf Hf O O O O Hf O O O O Hf Hf Hf Hf Hf O O O O Hf Hf O O O Hf O Hf O O O Hf Hf O O Hf O O Hf O Hf O O O Hf Hf O O O O O O Hf O O O O O O O O O O O Ta Ta O O Ta O O O O O O O Ca Ca O O O O O Ta Ta O O Ta", "tags": "0110111011010100010100100010011100100001110011011111110100010000010011112111221212211112112211111122211222221222112122222212122111112212221211111111111111111111111111111", "positions_angstrom": [[2.528, 2.356, 8.009], [2.635, 0.469, 11.794], [9.485, 0.982, 10.442], [9.384, 2.866, 5.736], [8.976, 2.141, 15.34], [9.653, 6.081, 12.273], [8.819, 3.571, 11.502], [5.701, 1.542, 8.394], [4.29, 2.045, 10.542], [2.374, 8.804, 9.542], [9.777, 0.232, 6.006], [1.727, 6.644, 12.838], [1.121, 2.605, 8.783], [8.455, 1.982, 11.258], [4.651, 5.591, 5.466], [5.046, 5.304, 8.62], [5.757, 1.38, 6.781], [10.141, 10.035, 9.914], [10.267, 6.33, 7.822], [6.978, 2.017, 10.577], [6.161, 8.542, 8.124], [0.676, 4.146, 8.626], [3.008, 7.231, 15.155], [8.3, 8.687, 6.454], [2.06, 7.514, 8.607], [2.782, 2.344, 6.39], [3.937, 9.19, 9.246], [6.246, 7.569, 5.681], [6.214, 5.723, 7.589], [10.002, 8.935, 11.121], [1.258, 10.001, 9.453], [8.616, 5.205, 11.406], [2.756, 3.814, 5.702], [6.211, 10.37, 6.307], [0.907, 2.102, 14.095], [10.495, 1.789, 7.941], [9.468, 9.701, 8.46], [2.093, 6.323, 6.297], [4.251, 1.66, 6.168], [2.377, 8.402, 11.107], [1.556, 2.344, 10.331], [5.958, 8.12, 10.831], [6.706, 8.83, 6.627], [8.045, 3.649, 6.322], [2.652, 9.463, 12.328], [2.905, 2.925, 12.562], [3.29, 5.213, 6.285], [4.634, 6.274, 12.542], [7.572, -0.058, 15.677], [4.661, 6.636, 9.413], [2.853, 1.961, 11.253], [5.575, 4.036, 9.486], [1.454, 9.201, 13.346], [7.116, 5.806, 11.702], [1.117, 7.121, 7.336], [2.33, 2.968, 14.069], [1.428, 1.684, 5.741], [7.371, 4.934, 5.494], [9.78, 4.975, 8.588], [10.55, 1.769, 15.442], [6.162, 5.963, 5.983], [6.855, 2.518, 6.346], [9.676, 9.382, 6.889], [8.59, 4.231, 7.762], [10.389, 1.69, 6.31], [5.216, 8.168, 9.381], [3.717, 4.89, 7.815], [0.492, 8.458, 6.644], [5.525, 9.247, 13.653], [9.046, 5.515, 9.883], [5.641, 2.423, 9.747], [6.032, 6.98, 12.042], [3.769, 8.621, 24.805], [3.819, 4.118, 19.3], [1.638, 0.035, 18.968], [7.588, 7.191, 20.141], [2.02, 2.22, 24.375], [2.021, 7.469, 24.372], [1.832, 6.272, 20.614], [7.272, 6.18, 24.741], [5.439, 2.877, 19.636], [3.769, 4.805, 23.274], [5.52, 7.468, 24.373], [3.872, 3.525, 17.366], [10.475, 7.194, 19.94], [4.558, 4.974, 15.109], [7.202, 4.964, 21.196], [0.274, -0.444, 23.274], [2.325, 8.193, 20.282], [7.534, 2.194, 20.63], [0.268, 3.371, 24.798], [5.519, 8.936, 22.985], [1.757, 1.136, 20.676], [5.682, 1.199, 20.687], [5.712, 6.294, 20.655], [2.699, 1.896, 17.26], [7.43, 3.169, 18.757], [0.903, 2.417, 16.676], [0.271, 6.181, 24.741], [3.772, 0.931, 24.747], [2.021, 3.685, 22.983], [6.967, 8.956, 19.538], [8.962, -0.157, 17.169], [9.023, 8.94, 22.981], [2.022, 0.958, 22.793], [9.024, 6.21, 22.787], [9.02, 2.218, 24.368], [0.271, 8.623, 24.799], [9.119, 0.938, 20.551], [7.268, 3.369, 24.794], [5.517, 0.956, 22.787], [7.272, 0.93, 24.738], [9.027, 5.743, 20.527], [3.639, 9.32, 19.092], [5.52, 6.208, 22.789], [8.724, 4.569, 19.01], [5.519, 2.219, 24.368], [9.02, 3.688, 22.98], [9.026, 0.96, 22.785], [0.27, 4.804, 23.273], [2.023, 6.207, 22.79], [7.271, -0.447, 23.272], [0.343, -0.373, 21.143], [3.77, 3.372, 24.8], [3.729, 0.157, 17.341], [7.269, 4.805, 23.273], [3.77, -0.446, 23.278], [0.319, 5.016, 21.189], [5.229, 5.559, 18.904], [7.303, 9.164, 17.577], [3.769, 5.18, 21.137], [3.765, 0.197, 20.919], [2.023, 8.933, 22.981], [9.022, 7.471, 24.369], [7.22, -0.29, 21.133], [3.77, 6.18, 24.745], [0.271, 0.93, 24.744], [5.518, 3.686, 22.978], [5.173, 8.208, 20.289], [7.271, 8.621, 24.798], [10.607, 2.172, 20.557], [5.702, 1.408, 16.244], [5.693, 0.099, 19.014], [10.558, 0.189, 15.873], [8.54, 1.525, 18.338], [5.204, 3.348, 15.781], [7.391, 1.39, 14.337], [9.92, 7.948, 14.241], [6.172, 0.202, 13.435], [0.616, 8.803, 19.04], [8.409, 1.381, 12.771], [6.505, 3.8, 16.994], [6.32, 2.917, 14.205], [2.667, 2.414, 19.325], [2.07, 4.553, 14.389], [6.457, 7.979, 13.274], [2.126, 8.309, 17.863], [1.152, 8.635, 15.619], [3.854, 6.56, 17.122], [3.465, 2.421, 15.224], [4.907, 8.458, 17.775], [10.174, 8.678, 17.399], [5.176, 9.147, 15.242], [9.159, 9.756, 19.302], [3.196, 6.011, 13.837], [5.682, -0.446, 16.783], [4.105, 9.14, 12.92], [2.408, 5.509, 18.901], [0.113, 7.729, 12.633]]}, "run_times": ["melt and quench of 2 cells with the learned potential PET-MAD, 64 runs (169 atoms): 2,121 to 4,996 s each on 4 vCPUs (AMD EPYC, Intel Xeon).", "r²SCAN relaxation, 128 runs (169 atoms): 104 to 1,045 s each on 16 vCPUs (AMD EPYC, Intel Xeon).", "HSE06 single point, 4 runs (169 atoms): 406 to 755 s each on 16 vCPUs (AMD EPYC)."]}